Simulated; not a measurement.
{"formula": "Bi3AsO7", "space_group": "C222_1", "property": "Bader charges", "method": {"name": "r²SCAN, with Bader's analysis of the density", "program": "our DFT code", "known_error": "In our tests on over 100 crystals, our DFT code's and VASP's mean charges of an element differed by 0.01 e in the median, and by about 0.3 e at most, in perchlorates, where our DFT code's match a calculation with all the electrons."}, "notes": ["Sites are numbered by element in the order of the structure's list, and are given only where an element's atoms differ by 0.05 e or more.", "A Bader charge is not an oxidation state: in a salt it's usually smaller, and in an alloy it also counts how the atoms share the space.", "Our own script averages the atoms' charges, and gives any maximum of the density on a bond between two like atoms of a non-metal or metalloid to those atoms.", "The values leave out spin–orbit coupling.", "The remaining notes are on the crystal's structure and ground state.", "With spin–orbit coupling a gap in r²SCAN is usually too narrow, so it needn't be nearer the real one than the gap without."], "values": {"mean_charges_e": {"Bi": 1.99, "As": 2.79, "O": -1.25}, "charges_of_unlike_sites_e": {"O1": -1.29, "O2": -1.22, "O3": -1.29, "O4": -1.25, "O5": -1.23}, "mean_basin_volumes_Å3": {"Bi": 17.5, "As": 6.5, "O": 13.4}}, "structure": {"cell": {"a": 7.668, "b": 10.737, "c": 7.44}, "sites": [["Bi", "4a", 0.0446, 0, 0], ["Bi", "8c", 0.2356, 0.264, 0.76], ["As", "4a", 0.5025, 0, 0], ["O", "4b", 0, 0.1322, 0.25], ["O", "4b", 0, 0.5514, 0.25], ["O", "4b", 0, 0.8634, 0.25], ["O", "8c", 0.1596, 0.3779, 0.0361], ["O", "8c", 0.1859, 0.387, 0.4686]], "relaxed_in": "r²SCAN", "starting_structure": "a calculated one from the Alexandria database"}, "ground_state": {"method": "r²SCAN", "program": "our DFT code", "energy_above_hull_meV_per_atom": 121, "magnetic_order": "none"}, "notes_on_the_results": {"notes": ["The remaining notes are on the crystal's structure and ground state.", "Another structure of this formula, one built by analogy with a form of Bi₃SbO₇, in space group P-1, lies 58 meV per atom below the crystal.", "Without spin–orbit coupling, a wide gap in r²SCAN of an oxide of Bi is typically within about 10% of the measured edge of absorption."]}, "run_times": {"this_property": ["Our DFT code, r²SCAN single point with Bader charges (22 atoms, 128 k-points): 60 s on 4 vCPUs (Intel Xeon)."]}}